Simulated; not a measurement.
{"material": "P4/mbm YB₄(001) on I4/mcm W₅Si₃(100)", "family": "joints between two conductors", "design": {"substrate": "W5Si3", "film": "YB4", "fit": 1}, "method": "One abrupt interface between two stoichiometric slabs in vacuum, at 0 K, with the film strained to the substrate. Indices are on the axes of each space group's standard setting. Each crystal was relaxed beforehand in r²SCAN+rVV10 in VASP. The learned potential PET-MAD ranked its faces and endings, and with D3 chose the arrangement, and but for magnetic metals and some other magnets set the film's thinning and inner displacements and each slab's far face, which DFT holds as they are. r²SCAN+rVV10 in our DFT code (PAW, 480 eV, dipole correction) relaxed up to 6 Å on each side of the interface, and the same atoms of each slab alone, for up to three pairs of endings. The values are those of the pair with the highest work of separation less the cost of its two cuts, which is the potential's less what the bare slabs gain in DFT.", "check_against_measurements": {"summary": "The works were compared with published values for 30 pairs. The 6 pairs of solid elements, whose values rest on estimated surface energies, were 0.27 J/m² off (root mean square), but the 24 of a metal on a carbide, nitride or boride, mostly measured as liquid drops and then raised by 28% (the median by which the solid metals' calculated surface energies exceed their liquids' measured surface tensions), were 1.3 J/m² too high on average, and their differences hardly beat predicting none (1.15 against 1.26 J/m²). The work functions of 41 faces, nearly all of elements, were 0.31 eV off, and 0.11 eV too low on average. Works between other compounds, and the distance, are unchecked. About a fifth of the library was added after this comparison: most of its magnets, ordered alloys and semimetals, every crystal of over 24 atoms, and those with Pr, Nd or a noble gas.", "properties": {"work of separation": {"bar": "missed, with an error in a change of 1.18 J/m², against a bar of 0.45 and 1.44 for predicting no change", "least_change_taken_as_resolved": "1.45 J/m²"}, "contact potential": {"bar": "missed, with an error in a change of 0.41 eV, against a bar of 0.30 and 0.82 for predicting no change", "least_change_taken_as_resolved": "0.45 eV"}}}, "warnings": ["Nothing tests how far the two crystals would react in time, or whether this interface could be grown. Other faces, endings or oxygen contents can give very different values."], "substrate": {"formula": "W5Si3", "space_group": "I4/mcm", "lattice_lengths_A": [9.595, 9.595, 4.925], "face": "(100)", "cells_in_the_ending": 1, "outer_planes_before_relaxing": "W₂, Si₂ at 1.0 Å, W₂ at 1.9 Å, W₂Si₂ at 2.7 Å", "on_the_relaxed_bare_face": "each element's outermost atom lies at a depth of 0.0 Å for W and 0.5 Å for Si", "bare_work_function_eV": 4.41}, "film": {"formula": "YB4", "space_group": "P4/mbm", "lattice_lengths_A": [7.096, 7.096, 4.013], "face": "(001)", "cells_in_the_ending": 1, "outer_planes_before_relaxing": "B₂, B₁₂ at 1.2 Å, B₂ at 2.4 Å", "on_the_relaxed_bare_face": "each element's outermost atom lies at a depth of 0.0 Å for B and 3.0 Å for Y", "note": "The lattice lengths are the unstrained crystal's, and the bare levels the strained film's.", "bare_work_function_eV": 4.44}, "fit": "2 cells of YB₄(001) on 2 of W₅Si₃(100), with [1-10] along [010], in 94.5 Å² and 216 atoms; the film is strained by −1.8% and −4.4% in the plane and +1.1% along its normal", "values": {"work_of_separation_J_per_m2": 3.31, "shortest_distance_across_A": 2.09, "contact_potential_eV": 0.04}, "standard_errors": {}, "definitions": {"work_of_separation_J_per_m2": "The energy to part the interface into two relaxed slabs, with the film still strained.", "shortest_distance_across_A": "The shortest distance between an atom of the substrate and one of the film.", "contact_potential_eV": "The film's work function less the substrate's, on the bare faces that join."}, "search": ["the learned potential PET-MAD, with D3's dispersion, relaxed 30 placings of 3 pairs of endings, and has a work of separation of 3.52 J/m² for this one", "W₅Si₃ ends, before relaxing and in one cell of its face, in W₂, Si₂ at 1.0 Å, W₂ at 1.9 Å, W₂Si₂ at 2.7 Å", "YB₄ ends, before relaxing and in one cell of its face, in B₂, B₁₂ at 1.2 Å, B₂ at 2.4 Å"], "other_endings": ["in the same DFT with YB₄ ending in Y₄, B₂ at 0.8 Å, B₁₂ at 2.0 Å, which ranks 0.45 J/m² behind: contact potential −0.96 eV and work of separation 2.88 J/m², with a bare work function of 3.45 eV for YB₄ and B–W nearest across (its joined cell's furthest atom, of W, moved 0.43 Å)", "in the same DFT with YB₄ ending in Y₂, B₂ at 0.8 Å, B₁₂ at 2.0 Å (the cut goes through a plane of Y₄, and leaves it partly filled, with Y₂), which ranks 1.03 J/m² behind: contact potential −1.46 eV and work of separation 2.06 J/m², with a bare work function of 2.94 eV for YB₄ and B–W nearest across (its joined cell's furthest atom, of Y, moved 0.53 Å)"], "bonding": "shortest distance across 2.09 Å (B–Si, the film's atom first); contacts within 1.17 times their covalent radii and 0.7 Å of both atoms' shortest: B–Si 3.2 per nm² at 2.09–2.28 Å, B–W 26.4 per nm² at 2.17–2.83 Å", "structure": {"cell_A": [[0.0, 9.595, 0.0], [-9.851, 0.0, 0.0], [0.0, 0.0, 40.32]], "symbols": "W W Si Si W W W W Si Si W W Si Si W W W W Si Si W W W W Si Si W W Si Si W W W W Si Si W W W W Si Si W W Si Si W W W W Si Si W W W W Si Si W W Si Si W W W W Si Si W W W W Si Si W W Si Si W W W W Si Si W W W W Si Si W W Si Si W W Y Y Y Y B B B B B B B B B B B B B B B B Y Y Y Y B B B B B B B B B B B B B B B B Y Y Y Y B B B B B B B B B B B B B B B B Y Y Y Y B B B B B B B B B B B B B B B B Y Y Y Y B B B B B B B B B B B B B B B B Y Y Y Y B B B B B B B B B B B B B B B B", "substrate_atoms": 96, "positions_from_the_learned_potential_A": [[-9.85, 4.18, 7.11], [-2.46, 5.42, 7.11], [-2.46, 2.99, 7.75], [-9.84, 6.6, 7.75], [-2.46, 7.38, 8.78], [-9.85, 2.22, 8.78], [-3.69, 4.8, 9.49], [-1.23, 4.8, 9.49], [-3.7, 0.0, 9.13], [-1.23, 0.0, 9.13], [-2.46, 2.12, 10.14], [-9.85, 7.48, 10.14], [-2.46, 6.44, 11.09], [-9.85, 3.16, 11.09], [-2.46, 8.93, 11.49], [-0.0, 0.66, 11.49], [-9.85, 5.54, 12.08], [-2.46, 4.06, 12.09], [-0.0, 7.99, 12.6], [-2.46, 1.61, 12.6], [-0.0, 2.65, 13.49], [-2.46, 6.94, 13.49], [-1.23, 0.0, 14.21], [-3.69, 0.0, 14.21], [-1.23, 4.8, 14.21], [-3.69, 4.8, 14.21], [-0.0, 6.94, 14.94], [-2.46, 2.65, 14.94], [-9.85, 1.6, 15.82], [-2.46, 7.99, 15.84], [-0.01, 4.06, 16.34], [-2.45, 5.53, 16.34], [-2.45, 0.67, 16.95], [-0.0, 8.93, 16.95], [-2.43, 3.15, 17.37], [-0.03, 6.44, 17.37], [-2.49, 7.51, 18.3], [-9.83, 2.09, 18.25], [-3.7, 4.81, 18.86], [-1.24, 4.79, 18.97], [-3.68, 0.03, 19.3], [-1.23, 0.01, 19.3], [-2.37, 2.23, 19.74], [-4.99, 7.44, 19.67], [-2.57, 6.6, 20.62], [-4.81, 2.97, 20.56], [-5.07, 5.4, 21.32], [-2.63, 4.3, 21.51], [-4.92, 4.18, 7.11], [-7.39, 5.42, 7.11], [-7.39, 2.99, 7.75], [-4.92, 6.6, 7.75], [-7.39, 7.38, 8.78], [-4.92, 2.22, 8.78], [-8.62, 4.8, 9.49], [-6.15, 4.8, 9.49], [-8.62, 0.0, 9.13], [-6.16, 0.0, 9.13], [-7.39, 2.12, 10.14], [-4.92, 7.48, 10.14], [-7.38, 6.44, 11.09], [-4.92, 3.16, 11.09], [-7.39, 8.93, 11.49], [-4.93, 0.66, 11.49], [-4.92, 5.54, 12.08], [-7.39, 4.06, 12.09], [-4.93, 7.99, 12.6], [-7.39, 1.61, 12.6], [-4.93, 2.65, 13.49], [-7.39, 6.94, 13.49], [-6.16, 0.0, 14.21], [-8.62, 0.0, 14.21], [-6.16, 4.8, 14.21], [-8.62, 4.8, 14.21], [-4.93, 6.94, 14.94], [-7.39, 2.65, 14.94], [-4.93, 1.6, 15.82], [-7.39, 7.99, 15.82], [-4.92, 4.06, 16.32], [-7.39, 5.53, 16.33], [-7.39, 0.67, 16.94], [-4.92, 8.93, 16.94], [-7.39, 3.13, 17.35], [-4.95, 6.45, 17.34], [-7.41, 7.51, 18.25], [-4.88, 2.1, 18.25], [-8.62, 4.77, 18.87], [-6.16, 4.76, 18.87], [-8.62, 0.01, 19.3], [-6.15, 0.02, 19.28], [-7.3, 2.2, 19.7], [-0.06, 7.39, 19.73], [-7.46, 6.58, 20.53], [-9.71, 2.98, 20.55], [-9.83, 5.4, 21.43], [-7.38, 4.2, 21.48], [-0.41, 4.78, 33.21], [-1.74, 9.58, 33.21], [-8.46, 7.8, 33.16], [-3.53, 6.54, 33.17], [-6.0, 7.17, 32.64], [-1.07, 7.17, 32.64], [-2.68, 4.77, 31.32], [-9.31, 9.57, 31.32], [-8.46, 5.63, 31.33], [-3.54, 8.72, 31.33], [-7.04, 6.51, 31.34], [-4.95, 7.83, 31.34], [-0.41, 1.34, 31.34], [-1.74, 3.41, 31.34], [-0.41, 8.21, 31.34], [-1.74, 6.14, 31.34], [-0.02, 6.51, 31.34], [-2.12, 7.83, 31.34], [-6.0, 7.17, 30.12], [-1.07, 7.17, 30.12], [-0.38, 4.78, 29.34], [-1.76, 9.57, 29.35], [-8.46, 7.82, 29.34], [-3.53, 6.52, 29.34], [-6.0, 7.18, 28.51], [-1.07, 7.18, 28.5], [-2.7, 4.77, 27.34], [-9.3, 9.57, 27.32], [-8.46, 5.61, 27.32], [-3.53, 8.73, 27.33], [-7.05, 6.5, 27.31], [-4.95, 7.84, 27.3], [-0.39, 1.33, 27.32], [-1.76, 3.41, 27.31], [-0.39, 8.2, 27.3], [-1.75, 6.13, 27.31], [-0.02, 6.5, 27.3], [-2.12, 7.84, 27.3], [-6.0, 7.16, 26.09], [-1.07, 7.15, 26.08], [-0.41, 4.76, 25.25], [-1.71, 9.55, 25.27], [-8.45, 7.79, 25.27], [-3.5, 6.57, 25.28], [-5.99, 7.17, 24.45], [-1.05, 7.16, 24.44], [-2.6, 4.76, 23.66], [-9.28, 0.0, 23.49], [-8.39, 5.62, 23.3], [-3.49, 8.76, 23.5], [-6.89, 6.44, 23.08], [-4.9, 7.94, 23.37], [-0.41, 1.32, 23.26], [-1.76, 3.35, 23.38], [-0.37, 8.28, 23.34], [-1.66, 6.1, 23.12], [-9.79, 6.58, 23.29], [-2.07, 7.86, 23.21], [-5.78, 7.49, 21.93], [-0.87, 7.49, 21.93], [-5.34, 9.58, 33.21], [-6.67, 4.78, 33.21], [-3.53, 3.0, 33.16], [-8.46, 1.75, 33.17], [-1.07, 2.38, 32.64], [-6.0, 2.38, 32.64], [-7.61, 9.57, 31.32], [-4.38, 4.77, 31.32], [-3.53, 0.83, 31.33], [-8.46, 3.92, 31.33], [-2.12, 1.72, 31.34], [-0.02, 3.03, 31.34], [-5.33, 6.14, 31.34], [-6.66, 8.21, 31.34], [-5.33, 3.41, 31.34], [-6.66, 1.34, 31.34], [-4.95, 1.72, 31.34], [-7.04, 3.03, 31.34], [-1.07, 2.38, 30.12], [-6.0, 2.38, 30.12], [-5.31, 9.57, 29.34], [-6.69, 4.78, 29.35], [-3.53, 3.03, 29.34], [-8.46, 1.72, 29.34], [-1.07, 2.38, 28.51], [-6.0, 2.38, 28.5], [-7.62, 9.57, 27.31], [-4.37, 4.78, 27.32], [-3.54, 0.82, 27.33], [-8.46, 3.93, 27.32], [-2.12, 1.7, 27.32], [-0.02, 3.04, 27.31], [-5.32, 6.13, 27.3], [-6.68, 8.21, 27.3], [-5.32, 3.42, 27.3], [-6.68, 1.35, 27.3], [-4.95, 1.71, 27.3], [-7.05, 3.05, 27.3], [-1.07, 2.36, 26.11], [-5.99, 2.4, 26.08], [-5.37, 9.59, 25.26], [-6.69, 4.78, 25.26], [-3.54, 2.98, 25.26], [-8.47, 1.76, 25.27], [-1.08, 2.32, 24.5], [-5.99, 2.41, 24.44], [-7.63, 9.53, 23.51], [-4.27, 4.79, 23.35], [-3.58, 0.82, 23.44], [-8.53, 3.92, 23.45], [-2.15, 1.64, 23.32], [-0.08, 3.02, 23.26], [-5.16, 6.23, 23.34], [-6.65, 8.21, 23.24], [-5.39, 3.45, 23.1], [-6.7, 1.29, 23.34], [-5.02, 1.7, 23.17], [-7.13, 2.99, 23.33], [-1.25, 2.32, 22.01], [-6.31, 2.13, 21.93]], "relaxed_positions_A": [[-9.85, 4.18, 7.11], [-2.46, 5.42, 7.11], [-2.46, 2.99, 7.75], [-9.84, 6.6, 7.75], [-2.46, 7.38, 8.78], [-9.85, 2.22, 8.78], [-3.69, 4.8, 9.49], [-1.23, 4.8, 9.49], [-3.7, 0.0, 9.13], [-1.23, 0.0, 9.13], [-2.46, 2.12, 10.14], [-9.85, 7.48, 10.14], [-2.46, 6.44, 11.09], [-9.85, 3.16, 11.09], [-2.46, 8.93, 11.49], [-0.0, 0.66, 11.49], [-9.85, 5.54, 12.08], [-2.46, 4.06, 12.09], [0.0, 7.99, 12.6], [-2.46, 1.61, 12.6], [0.0, 2.65, 13.49], [-2.46, 6.94, 13.49], [-1.23, 0.0, 14.21], [-3.69, 0.0, 14.21], [-1.23, 4.8, 14.21], [-3.69, 4.8, 14.21], [0.0, 6.94, 14.94], [-2.46, 2.65, 14.94], [-9.85, 1.6, 15.81], [-2.46, 7.99, 15.83], [-0.01, 4.07, 16.35], [-2.45, 5.53, 16.36], [-2.46, 0.68, 16.93], [0.01, 8.91, 16.92], [-2.41, 3.14, 17.38], [-0.03, 6.44, 17.4], [-2.48, 7.48, 18.3], [-9.82, 2.11, 18.26], [-3.69, 4.8, 18.86], [-1.24, 4.79, 19.02], [-3.68, 0.02, 19.3], [-1.23, 0.01, 19.28], [-2.39, 2.23, 19.75], [-4.99, 7.44, 19.68], [-2.54, 6.55, 20.63], [-4.83, 2.99, 20.57], [-5.02, 5.43, 21.32], [-2.68, 4.26, 21.54], [-4.92, 4.18, 7.11], [-7.39, 5.42, 7.11], [-7.39, 2.99, 7.75], [-4.92, 6.6, 7.75], [-7.39, 7.38, 8.78], [-4.92, 2.22, 8.78], [-8.62, 4.8, 9.49], [-6.15, 4.8, 9.49], [-8.62, 0.0, 9.13], [-6.16, 0.0, 9.13], [-7.39, 2.12, 10.14], [-4.92, 7.48, 10.14], [-7.38, 6.44, 11.09], [-4.92, 3.16, 11.09], [-7.39, 8.93, 11.49], [-4.93, 0.66, 11.49], [-4.92, 5.54, 12.08], [-7.39, 4.06, 12.09], [-4.93, 7.99, 12.6], [-7.39, 1.61, 12.6], [-4.93, 2.65, 13.49], [-7.39, 6.94, 13.49], [-6.16, 0.0, 14.21], [-8.62, 0.0, 14.21], [-6.16, 4.8, 14.21], [-8.62, 4.8, 14.21], [-4.93, 6.94, 14.94], [-7.39, 2.65, 14.94], [-4.92, 1.6, 15.8], [-7.38, 7.99, 15.81], [-4.93, 4.05, 16.33], [-7.38, 5.54, 16.36], [-7.39, 0.67, 16.92], [-4.91, 8.92, 16.91], [-7.39, 3.13, 17.37], [-4.96, 6.45, 17.37], [-7.43, 7.5, 18.28], [-4.89, 2.11, 18.24], [-8.62, 4.78, 18.89], [-6.15, 4.77, 18.9], [-8.62, 0.01, 19.31], [-6.16, 0.01, 19.26], [-7.29, 2.19, 19.73], [-0.06, 7.39, 19.75], [-7.46, 6.51, 20.55], [-9.72, 3.0, 20.57], [-9.79, 5.37, 21.46], [-7.35, 4.19, 21.51], [-0.42, 4.78, 33.21], [-1.75, 9.57, 33.21], [-8.47, 7.8, 33.16], [-3.54, 6.54, 33.17], [-6.0, 7.17, 32.64], [-1.08, 7.17, 32.64], [-2.69, 4.77, 31.32], [-9.32, 9.57, 31.32], [-8.47, 5.63, 31.33], [-3.54, 8.72, 31.33], [-7.05, 6.51, 31.34], [-4.96, 7.83, 31.34], [-0.41, 1.34, 31.34], [-1.74, 3.41, 31.34], [-0.41, 8.21, 31.34], [-1.74, 6.13, 31.34], [-0.03, 6.51, 31.34], [-2.13, 7.83, 31.34], [-6.0, 7.17, 30.12], [-1.08, 7.17, 30.12], [-0.39, 4.78, 29.35], [-1.77, 9.57, 29.35], [-8.47, 7.82, 29.34], [-3.54, 6.52, 29.34], [-6.0, 7.17, 28.51], [-1.08, 7.17, 28.51], [-2.7, 4.77, 27.33], [-9.31, 9.57, 27.31], [-8.46, 5.61, 27.3], [-3.54, 8.73, 27.31], [-7.05, 6.5, 27.31], [-4.95, 7.84, 27.31], [-0.4, 1.33, 27.31], [-1.75, 3.42, 27.31], [-0.4, 8.21, 27.3], [-1.75, 6.12, 27.31], [-0.02, 6.5, 27.31], [-2.12, 7.84, 27.31], [-6.01, 7.16, 26.1], [-1.08, 7.15, 26.1], [-0.4, 4.77, 25.29], [-1.75, 9.55, 25.32], [-8.46, 7.81, 25.29], [-3.52, 6.56, 25.34], [-5.98, 7.19, 24.44], [-1.07, 7.18, 24.43], [-2.61, 4.79, 23.67], [-9.29, 0.01, 23.51], [-8.37, 5.63, 23.32], [-3.49, 8.76, 23.52], [-6.9, 6.46, 23.13], [-4.89, 7.95, 23.36], [-0.41, 1.33, 23.25], [-1.75, 3.39, 23.39], [-0.38, 8.29, 23.32], [-1.68, 6.11, 23.14], [-9.79, 6.58, 23.3], [-2.08, 7.89, 23.23], [-5.8, 7.47, 21.96], [-0.9, 7.45, 21.93], [-5.34, 9.57, 33.21], [-6.67, 4.78, 33.21], [-3.54, 3.0, 33.16], [-8.47, 1.75, 33.17], [-1.08, 2.37, 32.64], [-6.0, 2.37, 32.64], [-7.62, 9.57, 31.32], [-4.39, 4.77, 31.32], [-3.54, 0.83, 31.33], [-8.47, 3.92, 31.33], [-2.13, 1.71, 31.34], [-0.03, 3.03, 31.34], [-5.34, 6.13, 31.34], [-6.67, 8.21, 31.34], [-5.34, 3.41, 31.34], [-6.67, 1.34, 31.34], [-4.96, 1.72, 31.34], [-7.05, 3.03, 31.34], [-1.08, 2.37, 30.12], [-6.0, 2.38, 30.12], [-5.31, 9.57, 29.35], [-6.7, 4.77, 29.35], [-3.54, 3.03, 29.34], [-8.46, 1.72, 29.34], [-1.08, 2.38, 28.51], [-6.0, 2.38, 28.51], [-7.62, 9.57, 27.3], [-4.37, 4.78, 27.31], [-3.54, 0.82, 27.31], [-8.47, 3.93, 27.31], [-2.13, 1.7, 27.32], [-0.02, 3.04, 27.31], [-5.33, 6.13, 27.31], [-6.68, 8.21, 27.3], [-5.33, 3.42, 27.31], [-6.68, 1.34, 27.3], [-4.95, 1.71, 27.31], [-7.06, 3.05, 27.3], [-1.08, 2.36, 26.12], [-5.99, 2.39, 26.09], [-5.32, 9.59, 25.32], [-6.7, 4.78, 25.3], [-3.55, 3.01, 25.32], [-8.47, 1.74, 25.3], [-1.09, 2.31, 24.47], [-5.99, 2.37, 24.43], [-7.63, 9.54, 23.52], [-4.28, 4.77, 23.36], [-3.57, 0.84, 23.47], [-8.53, 3.91, 23.47], [-2.16, 1.66, 23.3], [-0.08, 3.04, 23.27], [-5.17, 6.24, 23.34], [-6.65, 8.22, 23.26], [-5.38, 3.45, 23.15], [-6.7, 1.27, 23.34], [-5.0, 1.68, 23.2], [-7.13, 2.98, 23.33], [-1.23, 2.32, 22.01], [-6.27, 2.13, 21.94]], "largest_force_eV_per_A": 0.052}, "run_times": ["structure search with the learned potential PET-MAD and D3 (216 atoms): 822 s on 16 vCPUs (AMD EPYC).", "r²SCAN+rVV10 relaxation of a slab in our DFT code, 5 runs (96 to 216 atoms): 64 to 720 s each on 16 vCPUs (AMD EPYC).", "r²SCAN+rVV10 single point of a slab in our DFT code, 3 runs (216 atoms): 220 to 378 s each on 60 vCPUs (AMD EPYC, Intel Xeon).", "r²SCAN+rVV10 single point of a slab in our DFT code, 2 runs (96 to 120 atoms): 73 to 133 s each on 16 vCPUs (AMD EPYC).", "r²SCAN+rVV10 relaxation of a slab in our DFT code, 2 runs (120 atoms): 255 to 259 s each on 16 vCPUs (AMD EPYC).", "r²SCAN+rVV10 single point of a slab in our DFT code, 2 runs (120 atoms): 261 to 265 s each on 16 vCPUs (AMD EPYC)."]}